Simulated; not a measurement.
{"formula": "MnSn2SbTe5", "space_group": "Cmc2_1", "property": "Mössbauer parameters", "of": {"nucleus": "119Sn"}, "method": {"name": "r²SCAN+rVV10", "program": "dft", "known_error": "In our tests its isomer shifts missed 27 measured ones by 0.12 mm/s on average, and its splittings were typically a quarter off, and too large for tin(II)."}, "notes": ["The parameters are for atoms at rest. Velocities are for the γ ray of 23.87 keV. The splitting has the sign of eQVzz, for the excited level's tabulated quadrupole moment Q of −132 mb (Stone, IAEA, INDC(NDS)-0833, 2021). A site's number counts its element's sites in the structure's order.", "The hyperfine field rests on the calculated magnetic order, leaves out its orbital and dipolar parts, and isn't given as a value. At Sb in Pd₂MnSb it was 15% too large (Phys. Rev. C 13, OSTI 7362589).", "The isomer shift is against CaSnO₃ or SnO₂, from the density at the nucleus by a straight line that is fitted to the measured shifts of 27 sites. How well it ranks similar crystals hasn't been tested.", "Spin–orbit coupling is left out, which can move the gradients at and beside Sn, Sb and Te. In our tests it moved some heavy elements' by next to nothing, and Bi's in Bi₂Se₃ by over half.", "The gradients are those of the magnetic state, whose order, uneven filling of the orbitals or slight distortion can give a site a gradient or an asymmetry that the structure's symmetry forbids.", "The remaining notes are on the crystal's structure and ground state.", "r²SCAN+rVV10 can choose the wrong magnetic order, or give one to a crystal that really has none."], "caution": "The crystal's structure or ground state is in some doubt; see the notes after the results.", "structure": {"cell": {"a": 4.241, "b": 19.151, "c": 13.777}, "sites": [["Mn", "4a", 0, 0.0342, 0], ["Sn", "4a", 0, 0.3715, 0.0975], ["Sn", "4a", 0, 0.3886, 0.752], ["Sb", "4a", 0, 0.2835, 0.435], ["Te", "4a", 0, 0.0312, 0.6711], ["Te", "4a", 0, 0.0976, 0.424], ["Te", "4a", 0, 0.1569, 0.096], ["Te", "4a", 0, 0.2344, 0.7872], ["Te", "4a", 0, 0.4272, 0.3895]], "relaxed_in": "r²SCAN+rVV10", "starting_structure": "a calculated one from the Alexandria database"}, "values": {"sites": {"Sn1": {"isomer_shift_mm_per_s": 3.34, "quadrupole_splitting_mm_per_s": -1.12, "Vzz_1e21_V_per_m2": 13.0, "asymmetry": 0.49, "Vzz_axis": "at 89° to its shortest bond (to Te)", "contact_hyperfine_field_T": null}, "Sn2": {"isomer_shift_mm_per_s": 3.39, "quadrupole_splitting_mm_per_s": 0.26, "Vzz_1e21_V_per_m2": -3.07, "asymmetry": 0.16, "Vzz_axis": "along b (towards a neighbouring Te)", "contact_hyperfine_field_T": null}}, "mean_isomer_shift_mm_per_s": 3.36}, "ground_state": {"method": "r²SCAN+rVV10", "program": "dft", "energy_above_hull_meV_per_atom": 77, "magnetic_order": "antiferromagnetic"}, "notes_on_the_results": {"notes": ["At Sn1 the calculation gives a contact hyperfine field of size 9.4 T.", "At Sn2 the calculation gives a contact hyperfine field of size 1.0 T.", "By Löwdin's projections, Sn1's valence shell holds 1.88 s and 1.96 p electrons, of which the p orbital along the axis of Vzz holds 0.59 electrons, and the two across it 0.68 each on average; Sn2's valence shell holds 1.86 s and 1.99 p electrons, of which the p orbital along the axis of Vzz holds 0.68 electrons, and the two across it 0.66 each on average. These counts move charge from anions to cations, so they compare only between sites with like neighbours, and to about 0.03 electron. In our tests an imbalance of under 0.2 electron followed the gradient poorly. In a few test crystals an s electron was worth about +3.6 mm/s of shift, and a p electron −0.4.", "The remaining notes are on the crystal's structure and ground state.", "Calculated moments can open a gap as narrow as this crystal's in one that is really a metal, as r²SCAN's do in TaSe₂, though a real gap may also be wider."]}, "run_times": {"this_property": ["r²SCAN+rVV10 single point with electric field gradients, 2 runs (36 atoms, spin-polarised): 5.0 min (48 k-points) and 6.9 min (96 k-points) on 16 vCPUs (AMD EPYC).", "r²SCAN+rVV10 single point (36 atoms, 96 k-points, spin-polarised): 12 min on 16 vCPUs (AMD EPYC).", "Together these used 6.4 vCPU-hours."]}}